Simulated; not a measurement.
{"formula": "InSbI4", "space_group": "C2/m", "property": "band gap", "method": {"name": "HSE06, without phonons or spin–orbit coupling, but for the values that name the coupling", "program": "dft", "known_error": "In our tests on 31 oxides and halides of Zn, Cd, Ga, In, Ge, Sn or Sb, HSE06's gap was nearly always narrower than the measured one, by 0.55 eV on average."}, "notes": ["HSE06's band edges were sought on its k-mesh, at points where the ground state's bands lie at or near their edges, and where its own levels pointed to a narrower gap. So a place that symmetry doesn't fix is usually taken from those bands, and is only rough.", "The change that spin–orbit coupling makes to the gap is from HSE06 made self-consistent with it.", "Coordinates of k are in the reciprocal axes of the conventional cell."], "values": {"band_gap_eV": 1.25, "gap_type": "indirect", "valence_top_at": "zone-boundary point k = (0, 0, 0.5)", "conduction_bottom_at": "zone-boundary point k = (1, 0, 0)", "least_direct_gap_eV": 1.51, "least_direct_gap_at": "near k = (0.25, 0, −0.4)", "band_gap_with_spin_orbit_eV": 1.02, "least_direct_gap_with_spin_orbit_eV": 1.33}, "structure": {"cell": {"a": 13.876, "b": 4.371, "c": 8.478, "beta": 103.48}, "sites": [["In", "2a", 0, 0, 0], ["Sb", "2d", 0, 0.5, 0.5], ["I", "4i", 0.1297, 0, 0.403], ["I", "4i", 0.3607, 0, 0.169]], "relaxed_in": "r²SCAN+rVV10", "starting_structure": "a calculated one from the Alexandria database"}, "ground_state": {"method": "r²SCAN+rVV10", "program": "dft", "energy_above_hull_meV_per_atom": 130, "band_gap_eV": 0.89, "band_gap_with_spin_orbit_eV": 0.7, "magnetic_order": "none"}, "run_times": {"this_property": ["HSE06 single point with band energies, 2 runs (6 atoms): 8 s (16 k-points, bands at 2 k-points) and 28 s (72 k-points, bands at 4 k-points) on 16 vCPUs (Intel Xeon).", "HSE06+SOC single point with band energies (6 atoms, 16 k-points, bands at 2 k-points): 50 s on 16 vCPUs (Intel Xeon).", "Together these used 23 vCPU-minutes."]}}